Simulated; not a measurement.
{"formula": "Tl2CdSnS4", "space_group": "I-42m", "property": "refractive index and optical absorption", "method": {"name": "r²SCAN+rVV10 by independent particles, moved to HSE06's gap, without excitons, local fields, phonons or spin–orbit coupling", "program": "dft", "known_error": "In our tests on 54 crystals with direct gaps over 1.2 eV, it missed the refractive index measured below the gap by 3% on average, while Abbe numbers were about a quarter too high, and absorption near the edge was often only half the measured."}, "notes": ["If p, d or f levels of Tl form a band edge, spin–orbit coupling mixes them, which can brighten a weak or forbidden transition, though not one that parity forbids, and can shrink the spread between polarisations.", "The onsets share the error of HSE06's gap. In our tests on 56 compounds of Tl, Pb or Bi, HSE06 without spin–orbit coupling missed the measured gap by 0.5 eV on average, and was usually too wide.", "Coordinates of k are in the reciprocal axes of the conventional cell.", "The remaining notes are on the crystal's structure and ground state.", "Without spin–orbit coupling, a narrow gap in r²SCAN+rVV10 of a compound of Sb, Te, Hg or Tl can be too wide as well as too narrow.", "With spin–orbit coupling a gap in r²SCAN+rVV10 is usually too narrow, so it needn't be nearer the real one than the gap without."], "caution": "Some of these results are doubtful; see the notes after them.", "values": {"refractive_index_at_long_wavelengths": 2.7, "electronic_permittivity": 7.29, "refractive_index_at_589_nm": 2.97, "refractive_index_at_589_nm_by_polarisation": {"across c": 2.93, "along c": 3.05}, "birefringence_at_long_wavelengths": 0.133, "birefringence_at_589_nm": 0.116, "abbe_number": null, "onset_of_direct_absorption_at_1_per_μm_eV": 2.76, "onset_above_band_gap_eV": 1.32, "onset_of_direct_absorption_at_10_per_μm_eV": 3.0, "direct_absorption_at_589_nm_per_μm": 0.086, "efficiency_of_an_ideal_solar_cell_0.5_μm_thick_by_direct_absorption_percent": 5.8}, "structure": {"cell": {"a": 7.781, "c": 6.697}, "sites": [["Tl", "4c", 0, 0.5, 0], ["Cd", "2a", 0, 0, 0], ["Sn", "2b", 0, 0, 0.5], ["S", "8i", 0.1687, 0.1687, 0.2688]], "relaxed_in": "r²SCAN+rVV10", "starting_structure": "a calculated one, made by putting other elements into a structure from the Materials Project or the Crystallography Open Database and relaxing it with the learned potential PET-OMat"}, "ground_state": {"method": "r²SCAN+rVV10", "program": "dft", "energy_above_hull_meV_per_atom": 7, "magnetic_order": "none"}, "notes_on_the_results": {"notes": ["Every transition is moved up by 0.27 eV, which makes the least direct gap 1.44 eV, as in HSE06. That is also its band gap.", "The transition across r²SCAN+rVV10's least direct gap, at the zone-boundary point k = (1, 0, 0), is forbidden or nearly so: its Kane energy 2|p|²/m is under 0.01 eV. The first transition at that point whose mean Kane energy is 1 eV or more lies 1.35 eV higher.", "Direct absorption that is under 1 per μm, but can still matter in a thick piece, begins at the least direct gap of 1.44 eV.", "Some polarisation reaches 1 per μm at 2.71 eV, and at 2.93 eV all of them do, a spread of 0.22 eV. By axis, it is first reached at 2.71 eV across c and 2.93 eV along c.", "Up to 8 eV, the mean ε₂, smoothed by 0.1 eV, has peaks of 11 at 4.2 eV and 13 at 5.6 eV.", "Light of 589 nm lies above the direct gap, so the index there is the real part of a complex one, which we haven't tested and which can change fast with the wavelength. The mean index rises by 0.2809 from 656 to 486 nm, for an Abbe number of 7.0, which doesn't count, since the crystal absorbs at or near those wavelengths.", "Sunlight (AM1.5G) offers 31.2 mA/cm² above the band gap of 1.44 eV, of which a film 500 nm thick on a mirror, with no reflection at its front, absorbs 5.8. With only the radiative loss of a perfect absorber with that gap, a film's efficiency would be 5.8%.", "Spin–orbit coupling, which is left out, narrows the least direct gap by 0.22 eV, and may move the onsets by as much. The absorption at 589 nm could then be much stronger."]}, "run_times": {"this_property": ["HSE06 single point with band energies (8 atoms, 5×5×5 k-mesh, bands at 2 k-points): 23 s on 16 vCPUs (Intel Xeon).", "r²SCAN+rVV10 single point with independent-particle optics (8 atoms, 5×5×5 k-mesh, 80 bands, k·p interpolation between the k-points): 30 s on 4 vCPUs (AMD EPYC).", "r²SCAN+rVV10 single point with independent-particle optics (8 atoms, 5×5×5 k-mesh, 1 k-point for the optics, 13 empty bands): 16 s on 4 vCPUs (AMD EPYC).", "Together these used 9.2 vCPU-minutes."]}}